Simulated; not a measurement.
{"formula": "C22H30N12NiO8", "space_group": "P-1", "property": "electric field gradients and quadrupole couplings", "method": {"name": "r²SCAN+rVV10", "program": "our DFT code", "known_error": "In our tests on 74 crystals, none a known magnet or with a U, 83 quadrupole couplings lay typically 10% from the measured ones, but small ones can be far off, and in four salts with nearly degenerate d orbitals Fe's Mössbauer splittings were mostly 1.6 to 3 times too large."}, "notes": ["The gradients are for atoms at rest. Vzz is the tensor's principal value of largest size. A coupling is the size of eQVzz/h, for the isotope's tabulated quadrupole moment Q (Stone, IAEA, INDC(NDS)-0833, 2021). A site's number counts its element's sites in the structure's order.", "The gradient at Ni is less sure than the known error says. In our repeats of gradients over 0.3 × 10²¹ V/m² that passed our other checks, our DFT code's and VASP's sizes differed by over a quarter at 17 of 48 sites of Ni and 12 of 44 of Ir, against 4% of all others.", "The gradients are those of the magnetic state, whose order, uneven filling of the orbitals or slight distortion can give a site a gradient or an asymmetry that the structure's symmetry forbids. Where it makes a site's atoms differ, the largest is given. An NQR line leaves out the hyperfine field of that order, which would split it.", "Our tests had no ²H, and no ¹⁴N in a molecule. Where water or a CH₃, NH₃ or NH₄ group turns, a measured coupling is an average, and can be far smaller.", "The remaining notes are on the crystal's structure and ground state.", "Without a U, the gap in r²SCAN+rVV10 of a compound with moments on an open d shell can be several times too narrow.", "r²SCAN+rVV10 can choose the wrong magnetic order, or give one to a crystal that really has none."], "caution": "Some of these results are doubtful; see the notes after them.", "structure": {"cell": {"a": 8.365, "b": 8.449, "c": 11.211, "alpha": 83.13, "beta": 69.85, "gamma": 60.99}, "sites": [["Ni", "1a", 0, 0, 0], ["C", "2i", 0.1635, 0.6013, 0.9684], ["C", "2i", 0.1766, 0.7476, 0.4698], ["C", "2i", 0.1687, 0.3406, 0.6472], ["C", "2i", 0.233, 0.6806, 0.1266], ["C", "2i", 0.2518, 0.4198, 0.9933], ["C", "2i", 0.2833, 0.8282, 0.6216], ["C", "2i", 0.3286, 0.5015, 0.1551], ["C", "2i", 0.3356, 0.3686, 0.0884], ["C", "2i", 0.3931, 0.1974, 0.4337], ["C", "2i", 0.4179, 0.8508, 0.6529], ["C", "2i", 0.5055, 0.7012, 0.4175], ["O", "2i", 0.2086, 0.0571, 0.0151], ["O", "2i", 0.268, 0.1751, 0.4152], ["O", "2i", 0.3832, 0.961, 0.1923], ["O", "2i", 0.4512, 0.3643, 0.6886], ["N", "2i", 0.1199, 0.8837, 0.7205], ["N", "2i", 0.1515, 0.7301, 0.0351], ["N", "2i", 0.1585, 0.9374, 0.8113], ["N", "2i", 0.3244, 0.7566, 0.5051], ["N", "2i", 0.3334, 0.9204, 0.7744], ["N", "2i", 0.3591, 0.2779, 0.549], ["H", "2i", 0.0512, 0.7799, 0.5547], ["H", "2i", 0.0795, 0.3162, 0.6088], ["H", "2i", 0.0983, 0.6472, 0.8941], ["H", "2i", 0.1044, 0.4846, 0.6715], ["H", "2i", 0.1354, 0.8453, 0.3985], ["H", "2i", 0.1825, 0.2657, 0.7325], ["H", "2i", 0.2193, 0.7897, 0.178], ["H", "2i", 0.2323, 0.6118, 0.4307], ["H", "2i", 0.2653, 0.0184, 0.084], ["H", "2i", 0.2534, 0.3208, 0.9396], ["H", "2i", 0.3134, 0.0097, 0.934], ["H", "2i", 0.3379, 0.0404, 0.2665], ["H", "2i", 0.3979, 0.468, 0.2269], ["H", "2i", 0.4058, 0.2278, 0.11], ["H", "2i", 0.4491, 0.8385, 0.2182]], "relaxed_in": "r²SCAN+rVV10", "starting_structure": "a measured one from the Crystallography Open Database"}, "values": {"sites": {"Ni": {"Vzz_1e21_V_per_m2": 5.53, "asymmetry": 0.18, "isotope": "61Ni", "quadrupole_coupling_size_MHz": 21.6, "highest_NQR_line_MHz": 10.9}, "C1": {"Vzz_1e21_V_per_m2": 3.17, "asymmetry": 0.81}, "C2": {"Vzz_1e21_V_per_m2": 3.88, "asymmetry": 0.19}, "C3": {"Vzz_1e21_V_per_m2": 3.87, "asymmetry": 0.13}, "C4": {"Vzz_1e21_V_per_m2": 2.95, "asymmetry": 0.82}, "C5": {"Vzz_1e21_V_per_m2": 3.18, "asymmetry": 0.02}, "C6": {"Vzz_1e21_V_per_m2": -1.95, "asymmetry": 0.22}, "C7": {"Vzz_1e21_V_per_m2": 2.98, "asymmetry": 0.09}, "C8": {"Vzz_1e21_V_per_m2": 3.99, "asymmetry": 0.03}, "C9": {"Vzz_1e21_V_per_m2": -2.84, "asymmetry": 0.99}, "C10": {"Vzz_1e21_V_per_m2": 0.74, "asymmetry": 0.96}, "C11": {"Vzz_1e21_V_per_m2": 1.74, "asymmetry": 0.99}, "O1": {"Vzz_1e21_V_per_m2": -13.1, "asymmetry": 0.74, "isotope": "17O", "quadrupole_coupling_size_MHz": 8.14, "highest_NQR_line_MHz": 2.25}, "O2": {"Vzz_1e21_V_per_m2": -13.8, "asymmetry": 0.42, "isotope": "17O", "quadrupole_coupling_size_MHz": 8.53, "highest_NQR_line_MHz": 2.48}, "O3": {"Vzz_1e21_V_per_m2": -14.6, "asymmetry": 0.75, "isotope": "17O", "quadrupole_coupling_size_MHz": 9.06, "highest_NQR_line_MHz": 2.5}, "O4": {"Vzz_1e21_V_per_m2": -14.1, "asymmetry": 0.49, "isotope": "17O", "quadrupole_coupling_size_MHz": 8.7, "highest_NQR_line_MHz": 2.5}, "N1": {"Vzz_1e21_V_per_m2": -7.98, "asymmetry": 0.75, "Vzz_axis": "at 40° to its shortest bond (to C)", "isotope": "14N", "quadrupole_coupling_size_MHz": 3.95, "highest_NQR_line_MHz": 3.7}, "N2": {"Vzz_1e21_V_per_m2": -7.01, "asymmetry": 0.22, "Vzz_axis": "at 59° to its shortest bond (to C)", "isotope": "14N", "quadrupole_coupling_size_MHz": 3.46, "highest_NQR_line_MHz": 2.79}, "N3": {"Vzz_1e21_V_per_m2": 6.74, "asymmetry": 0.98, "isotope": "14N", "quadrupole_coupling_size_MHz": 3.33, "highest_NQR_line_MHz": 3.32}, "N4": {"Vzz_1e21_V_per_m2": -8.22, "asymmetry": 0.05, "Vzz_axis": "at 88° to its shortest bond (to C)", "isotope": "14N", "quadrupole_coupling_size_MHz": 4.06, "highest_NQR_line_MHz": 3.1}, "N5": {"Vzz_1e21_V_per_m2": -8.35, "asymmetry": 0.42, "Vzz_axis": "at 64° to its shortest bond (to N)", "isotope": "14N", "quadrupole_coupling_size_MHz": 4.13, "highest_NQR_line_MHz": 3.53}, "N6": {"Vzz_1e21_V_per_m2": -7.42, "asymmetry": 0.14, "Vzz_axis": "at 89° to its shortest bond (to C)", "isotope": "14N", "quadrupole_coupling_size_MHz": 3.67, "highest_NQR_line_MHz": 2.88}, "H1": {"Vzz_1e21_V_per_m2": 2.73, "asymmetry": 0.06, "isotope": "2H", "quadrupole_coupling_size_MHz": 0.189, "highest_NQR_line_MHz": 0.144}, "H2": {"Vzz_1e21_V_per_m2": 2.81, "asymmetry": 0.06, "isotope": "2H", "quadrupole_coupling_size_MHz": 0.194, "highest_NQR_line_MHz": 0.149}, "H3": {"Vzz_1e21_V_per_m2": 2.8, "asymmetry": 0.08, "isotope": "2H", "quadrupole_coupling_size_MHz": 0.193, "highest_NQR_line_MHz": 0.149}, "H4": {"Vzz_1e21_V_per_m2": 2.76, "asymmetry": 0.09, "isotope": "2H", "quadrupole_coupling_size_MHz": 0.191, "highest_NQR_line_MHz": 0.147}, "H5": {"Vzz_1e21_V_per_m2": 2.67, "asymmetry": 0.08, "isotope": "2H", "quadrupole_coupling_size_MHz": 0.185, "highest_NQR_line_MHz": 0.142}, "H6": {"Vzz_1e21_V_per_m2": 2.74, "asymmetry": 0.08, "isotope": "2H", "quadrupole_coupling_size_MHz": 0.189, "highest_NQR_line_MHz": 0.146}, "H7": {"Vzz_1e21_V_per_m2": 2.77, "asymmetry": 0.08, "isotope": "2H", "quadrupole_coupling_size_MHz": 0.191, "highest_NQR_line_MHz": 0.147}, "H8": {"Vzz_1e21_V_per_m2": 2.8, "asymmetry": 0.08, "isotope": "2H", "quadrupole_coupling_size_MHz": 0.193, "highest_NQR_line_MHz": 0.149}, "H9": {"Vzz_1e21_V_per_m2": 3.17, "asymmetry": 0.11, "isotope": "2H", "quadrupole_coupling_size_MHz": 0.219, "highest_NQR_line_MHz": 0.17}, "H10": {"Vzz_1e21_V_per_m2": 2.9, "asymmetry": 0.05, "isotope": "2H", "quadrupole_coupling_size_MHz": 0.2, "highest_NQR_line_MHz": 0.153}, "H11": {"Vzz_1e21_V_per_m2": 3.65, "asymmetry": 0.11, "isotope": "2H", "quadrupole_coupling_size_MHz": 0.252, "highest_NQR_line_MHz": 0.196}, "H12": {"Vzz_1e21_V_per_m2": 3.59, "asymmetry": 0.14, "isotope": "2H", "quadrupole_coupling_size_MHz": 0.248, "highest_NQR_line_MHz": 0.195}, "H13": {"Vzz_1e21_V_per_m2": 2.87, "asymmetry": 0.05, "isotope": "2H", "quadrupole_coupling_size_MHz": 0.199, "highest_NQR_line_MHz": 0.151}, "H14": {"Vzz_1e21_V_per_m2": 2.84, "asymmetry": 0.03, "isotope": "2H", "quadrupole_coupling_size_MHz": 0.196, "highest_NQR_line_MHz": 0.148}, "H15": {"Vzz_1e21_V_per_m2": 3.81, "asymmetry": 0.13, "isotope": "2H", "quadrupole_coupling_size_MHz": 0.263, "highest_NQR_line_MHz": 0.206}}}, "ground_state": {"method": "r²SCAN+rVV10", "program": "our DFT code", "energy_above_hull_meV_per_atom": 186, "magnetic_order": "ferromagnetic", "kind_of_order_is_decided_in_this_method": false}, "notes_on_the_results": {"notes": ["By Löwdin's projections, N1's p orbital along the axis of Vzz holds 1.53 electrons, and the two across it 1.14 each on average; N4's p orbital along the axis of Vzz holds 1.55 electrons, and the two across it 1.18 each on average; N5's p orbital along the axis of Vzz holds 1.52 electrons, and the two across it 1.13 each on average. These counts move charge from anions to cations, so they compare only between sites with like neighbours, and to about 0.03 electron. In our tests such counts followed large changes of a gradient, but not always those of about 10%.", "Where the asymmetry is near 1, Vzz's sign and axis say little.", "The remaining notes are on the crystal's structure and ground state.", "The magnetic order is undecided, since the lowest states are too close to rank with confidence. The spins lie 8.4 Å or more apart and hardly couple, so they would be paramagnetic at all but the lowest temperatures."]}, "run_times": {"this_property": ["Our DFT code, r²SCAN+rVV10 single point with electric field gradients (73 atoms, 80 k-points, spin-polarised): 19 min on 32 vCPUs (Intel Xeon).", "Our DFT code, r²SCAN+rVV10 single point (73 atoms, 80 k-points, spin-polarised): 14 min on 32 vCPUs (Intel Xeon).", "Together these used 17 vCPU-hours."]}}